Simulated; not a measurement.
{"formula": "La2Zn2Sn", "space_group": "P4/mbm", "property": "electric field gradients and quadrupole couplings", "method": {"name": "r²SCAN", "program": "dft", "known_error": "In our tests on 74 crystals, 83 quadrupole couplings of various elements lay typically 10% from the measured ones, and within 25% four times in five, though small ones can be far off."}, "notes": ["The gradients are for atoms at rest. Vzz is the tensor's principal value of largest size. A coupling is the size of eQVzz/h, for the isotope's tabulated quadrupole moment Q (Stone, IAEA, INDC(NDS)-0833, 2021).", "Spin–orbit coupling is left out, which can move the gradients at and beside Sn. In our tests it moved some heavy elements' by next to nothing, and Bi's in Bi₂Se₃ by over half."], "caution": "Some of these results are doubtful; see the notes after them.", "values": {"sites": {"La": {"Vzz_1e21_V_per_m2": 4.88, "asymmetry": 0.19, "Vzz_axis": "at right angles to c", "isotope": "139La", "quadrupole_coupling_size_MHz": 24.3, "highest_NQR_line_MHz": 5.19}, "Zn": {"Vzz_1e21_V_per_m2": -4.2, "asymmetry": 0.77, "isotope": "67Zn", "quadrupole_coupling_size_MHz": 12.4, "highest_NQR_line_MHz": 3.41}, "Sn": {"Vzz_1e21_V_per_m2": -10.5, "asymmetry": 0.0}}}, "structure": {"cell": {"a": 7.333, "c": 4.773}, "sites": [["La", "4g", 0.1748, 0.6748, 0], ["Zn", "4h", 0.3789, 0.8789, 0.5], ["Sn", "2b", 0, 0, 0.5]], "relaxed_in": "r²SCAN", "starting_structure": "a calculated one from the Alexandria database"}, "ground_state": {"method": "r²SCAN", "program": "dft", "energy_above_hull_meV_per_atom": 77, "magnetic_order": "none"}, "notes_on_the_results": {"notes": ["At Zn and Sn, a coarser mesh of k-points may change the gradient by up to a quarter, or by 0.04 × 10²¹ V/m² where it is small."]}, "run_times": {"this_property": ["r²SCAN single point with electric field gradients, 2 runs (10 atoms): 7 s (720 k-points) and 14 s (1,536 k-points) on 16 vCPUs (AMD EPYC)."]}}